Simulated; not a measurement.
{"formula": "Ba2CuAu6Sn", "space_group": "C2/m", "property": "Mössbauer parameters", "of": {"nucleus": "197Au"}, "method": {"name": "r²SCAN", "program": "dft", "known_error": "Those of linear gold(I) were 11 to 38% too small, and those of square-planar gold(III) up to 1.9 mm/s off, most of all where the measured one is near zero."}, "notes": ["Spin–orbit coupling is left out, which can move the gradients at and beside Au and Sn. In our tests it moved some heavy elements' by next to nothing, and Bi's in Bi₂Se₃ by over half.", "The line was fitted to shifts from −1.47 to +2.45 mm/s, so one outside that range may be further off."], "structure": {"cell": {"a": 12.391, "b": 6.428, "c": 8.22, "beta": 128.5}, "sites": [["Ba", "4i", 0.258, 0, 0.7043], ["Cu", "2a", 0, 0, 0], ["Au", "4i", 0.245, 0, 0.1267], ["Au", "8j", 0.0303, 0.2277, 0.7787], ["Sn", "2d", 0, 0.5, 0.5]], "relaxed_in": "r²SCAN", "starting_structure": "a calculated one from the Alexandria database"}, "values": {"sites": {"Au1": {"isomer_shift_mm_per_s": null, "quadrupole_splitting_mm_per_s": -2.57, "Vzz_1e21_V_per_m2": -23.9, "asymmetry": 0.25, "Vzz_axis": "at 29° to its shortest bond (to Cu)"}, "Au2": {"isomer_shift_mm_per_s": null, "quadrupole_splitting_mm_per_s": -2.83, "Vzz_1e21_V_per_m2": -25.4, "asymmetry": 0.56, "Vzz_axis": "towards a neighbouring Sn"}}}, "ground_state": {"method": "r²SCAN", "program": "dft", "energy_above_hull_meV_per_atom": 71, "magnetic_order": "none"}, "notes_on_the_results": {"notes": ["The parameters are for atoms at rest. Velocities are for the γ ray of 77.3 keV. The splitting has the sign of eQVzz, for the ground level's tabulated quadrupole moment Q of +547 mb (Stone, IAEA, INDC(NDS)-0833, 2021). A site's number counts its element's sites in the structure's order.", "At Au1 the isomer shift comes out as +3.89 mm/s.", "At Au2 the isomer shift comes out as +4.22 mm/s.", "By Löwdin's projections in the DFT code, Au1's d orbitals hold 9.73 electrons, and dxy + dx²−y² − (dxz + dyz)/2 − dz² is +0.07, with z along the axis of Vzz; Au2's d orbitals hold 9.74 electrons, and dxy + dx²−y² − (dxz + dyz)/2 − dz² is +0.06, with z along the axis of Vzz. These counts move charge from anions to cations, so they compare only between sites with like neighbours, and to about 0.03 electron. A positive imbalance makes Vzz more positive, but uneven p orbitals, which aren't counted, often outweigh it.", "The isomer shift is against a source in Pt, from the density at the nucleus by a straight line that is fitted to the measured shifts of 12 sites. It misses those by nearly a fifth of their range, so the shift isn't given as a value."]}, "run_times": {"this_property": ["r²SCAN single point with electric field gradients (10 atoms, 1,600 k-points): 40 s on 16 vCPUs (Intel Xeon).", "r²SCAN single point with electric field gradients on a coarser k-mesh as a check (10 atoms, 720 k-points): 3.5 min on 4 vCPUs (Intel Xeon).", "r²SCAN single point (10 atoms, 360 k-points): 31 s on 16 vCPUs (Intel Xeon).", "Together these used 33 vCPU-minutes."]}}